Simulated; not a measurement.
{"formula": "Ca5Ag2Ga", "space_group": "I4/mcm", "property": "surface energy and work function", "of": {"face": "(0 0 1)", "terminations": ["Ga, with 2 Ca at 1.53 Å beneath it as cut", "2 Ca, with CaAg2 at 2.17 Å beneath it as cut"]}, "method": {"name": "r²SCAN on a slab", "program": "dft", "known_error": "In our r²SCAN tests, work functions were 0.2 eV too low on average and up to 0.7 (37 faces of 16 crystals), and five elements' mean surface energies within 21% of measurement; compounds' are untested."}, "notes": ["The surface stress is rough: in our test on one face of a metal, it went from 0.8 to 1.9 N/m with the mesh and the thickness.", "The cut breaks 19.0 Ca–Ca (3.52 to 4.11 Å) and 15.8 Ca–Ga (3.32 to 3.70 Å) bonds per nm², for the two new faces together.", "The slab's two sides differ, so its energy and stress are their means, and any pair of numbers is in the order of the terminations.", "The slab is bare and stoichiometric. A learned potential (PET-OMat) chose its cut and starting positions, from which r²SCAN relaxed it, with its middle held. A reconstruction may have been missed, and no other thickness was tried."], "values": {"mean_surface_energy_J_per_m2": 0.69, "work_function_eV": [3.74, 2.82], "mean_tensile_surface_stress_averaged_over_directions_N_per_m": -0.4, "outer_atoms_move_out_from_slab_middle_A": [{"Ga": -0.83}, {"Ca": -0.02}]}, "structure": {"cell": {"a": 7.949, "c": 14.802}, "sites": [["Ca", "4c", 0, 0, 0], ["Ca", "16l", 0.1723, 0.6723, 0.1466], ["Ag", "8h", 0.377, 0.877, 0], ["Ga", "4a", 0, 0, 0.25]], "relaxed_in": "r²SCAN", "starting_structure": "a calculated one from the Alexandria database", "slab": {"atoms": 32, "thickness_A": 14.8, "surface_cell": {"a": 7.95, "b": 7.95, "gamma": 90.0}}}, "ground_state": {"method": "r²SCAN", "program": "dft", "energy_above_hull_meV_per_atom": 0, "magnetic_order": "none"}, "notes_on_the_results": {"notes": ["Another cut of this face gives 0.67 J/m²."]}, "run_times": {"this_property": ["The learned potential PET-OMat, first guess at the structure, which DFT may not use (16 atoms): 11 s on 4 vCPUs (AMD EPYC).", "The learned potential PET-OMat, screening and relaxations of candidate slabs, 4 runs (at most 112 atoms): from 59 s (1 face) to 3.5 min (13 faces) on 16 vCPUs, summing to 7.6 min.", "r²SCAN relaxation in a fixed cell, 7 runs (cell with vacuum): from 38 s (32 atoms, 16 k-points, 4 steps) to 3.1 min (64 atoms, 12 k-points, 5 steps) on 16 vCPUs (Intel Xeon), summing to 11 min.", "r²SCAN single point, 11 runs: from 36 s (16 atoms, 432 k-points) to 3.0 min (64 atoms, 24 k-points, cell with vacuum) on 16 vCPUs (Intel Xeon), summing to 17 min.", "Together these used 9.3 vCPU-hours.", "These runs were for 7 cuts of its faces together."]}}